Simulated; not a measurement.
{"formula": "Eu3InP3", "space_group": "Pnma", "property": "electric field gradients and quadrupole couplings", "method": {"name": "r²SCAN+rVV10", "program": "dft", "known_error": "In our tests on 74 crystals, none a known magnet or with a U, 83 quadrupole couplings lay typically 10% from the measured ones, but small ones can be far off, and in four salts with nearly degenerate d orbitals Fe's Mössbauer splittings were mostly 1.6 to 3 times too large."}, "notes": ["The gradients are for atoms at rest. Vzz is the tensor's principal value of largest size. A coupling is the size of eQVzz/h, for the isotope's tabulated quadrupole moment Q (Stone, IAEA, INDC(NDS)-0833, 2021). A site's number counts its element's sites in the structure's order.", "Spin–orbit coupling is left out, which can move the gradients at and beside Eu and In. In our tests it moved some heavy elements' by next to nothing, and Bi's in Bi₂Se₃ by over half.", "We haven't compared a gradient at Eu with measurement, so the known error doesn't cover it.", "The gradients are those of the magnetic state, whose order, uneven filling of the orbitals or slight distortion can give a site a gradient or an asymmetry that the structure's symmetry forbids. Where it makes a site's atoms differ, the largest is given. An NQR line leaves out the hyperfine field of that order, which would split it.", "The remaining notes are on the crystal's structure and ground state.", "r²SCAN can make the volume of a compound of divalent Eu 5% too small."], "caution": "The crystal's structure or ground state is in some doubt; see the notes after the results.", "structure": {"cell": {"a": 12.54, "b": 4.23, "c": 13.331}, "sites": [["Eu", "4c", 0.0743, 0.25, 0.1078], ["Eu", "4c", 0.2748, 0.25, 0.2969], ["Eu", "4c", 0.3562, 0.25, 0.0053], ["In", "4c", 0.0493, 0.25, 0.6989], ["P", "4c", 0.052, 0.25, 0.3613], ["P", "4c", 0.0941, 0.25, 0.8884], ["P", "4c", 0.2461, 0.25, 0.6293]], "relaxed_in": "r²SCAN+rVV10", "starting_structure": "a measured one from the Crystallography Open Database"}, "values": {"sites": {"Eu1": {"Vzz_1e21_V_per_m2": 9.05, "asymmetry": 0.42, "isotope": "151Eu", "quadrupole_coupling_size_MHz": 197, "highest_NQR_line_MHz": 57.4}, "Eu2": {"Vzz_1e21_V_per_m2": 11.8, "asymmetry": 0.02, "isotope": "151Eu", "quadrupole_coupling_size_MHz": 257, "highest_NQR_line_MHz": 77.0}, "Eu3": {"Vzz_1e21_V_per_m2": 10.1, "asymmetry": 0.21, "isotope": "151Eu", "quadrupole_coupling_size_MHz": 221, "highest_NQR_line_MHz": 65.8}, "In": {"Vzz_1e21_V_per_m2": -2.89, "asymmetry": 0.38, "Vzz_axis": "towards a neighbouring P", "isotope": "115In", "quadrupole_coupling_size_MHz": 54.0, "highest_NQR_line_MHz": 8.89}, "P1": {"Vzz_1e21_V_per_m2": -6.33, "asymmetry": 0.66}, "P2": {"Vzz_1e21_V_per_m2": 8.03, "asymmetry": 0.24}, "P3": {"Vzz_1e21_V_per_m2": 6.94, "asymmetry": 0.02}}}, "ground_state": {"method": "r²SCAN+rVV10", "program": "dft", "energy_above_hull_meV_per_atom": 20, "magnetic_order": "ferromagnetic"}, "notes_on_the_results": {"notes": ["By Löwdin's projections, In's p orbital along the axis of Vzz holds 0.63 electrons, and the two across it 0.61 each on average. These counts move charge from anions to cations, so they compare only between sites with like neighbours, and to about 0.03 electron. In our tests an imbalance of under 0.2 electron followed the gradient poorly.", "At Eu1, Eu2, Eu3, P1, P2 and P3, a coarser mesh of k-points may change the gradient by up to a quarter, or by 0.04 × 10²¹ V/m² where it is small.", "The remaining notes are on the crystal's structure and ground state.", "r²SCAN puts europium's filled 4f states too high, which often closes a gap, and then makes its magnetic order unreliable. In that functional the crystal's electrons nearly fill whole bands, so the real one may well be a semiconductor.", "r²SCAN+rVV10 can choose the wrong magnetic order in a metal."]}, "run_times": {"this_property": ["r²SCAN+rVV10 single point with electric field gradients, 2 runs (28 atoms, spin-polarised): 2.8 min (90 k-points) and 4.1 min (144 k-points) on 16 vCPUs (AMD EPYC).", "r²SCAN+rVV10 single point (28 atoms, 144 k-points, spin-polarised): 4.0 min on 16 vCPUs (AMD EPYC).", "Together these used 2.9 vCPU-hours."]}}